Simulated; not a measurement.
{"formula": "(NH4)2VO(P2O7)", "space_group": "P4bm", "property": "lattice thermal conductivity", "of": {"temperature_K": 300}, "method": {"name": "harmonic phonons by finite displacements in r²SCAN+U+rVV10", "program": "Our DFT code for the forces and phonopy 4.13 for the interpolation, with our own scripts for the force constants and sums", "known_error": "In our tests of r²SCAN, 11 of 136 crystals with a measured structure had an imaginary mode, and in 7 crystals whose lowest mode was at 20i to 73i cm⁻¹, VASP's lay within 9 cm⁻¹ of it."}, "notes": ["The remaining notes are on the crystal's structure and ground state.", "r²SCAN+U+rVV10 can choose the wrong magnetic order, or give one to a crystal that really has none.", "A U can give moments to a compound with one d electron that really has none, as it does the metal SrVO₃, and VO₂, whose ions really pair."], "caution": "Some of these results are doubtful; see the notes after them.", "values": {"conductivity_W_per_m_K": null}, "structure": {"cell": {"a": 8.354, "c": 5.569}, "sites": [["N", "4c", 0.1687, 0.6687, 0], ["H", "4c", 0.1841, 0.6841, 0.1796], ["H", "4c", 0.2457, 0.7457, -0.0909], ["H", "8d", 0.0524, 0.6911, 0.9506], ["V", "2a", 0, 0, 0.4861], ["P", "4c", 0.3714, 0.8714, 0.4971], ["O", "2a", 0, 0, 0.7709], ["O", "2b", 0.5, 0, 0.3991], ["O", "4c", 0.3715, 0.8715, 0.7668], ["O", "8d", 0.076, 0.214, 0.3834]], "relaxed_in": "r²SCAN+U+rVV10 (U = 1 eV on V)", "starting_structure": "a calculated one from the Materials Project"}, "ground_state": {"method": "r²SCAN+U+rVV10", "program": "our DFT code", "energy_above_hull_meV_per_atom": 14, "magnetic_order": "antiferromagnetic"}, "notes_on_the_results": {"notes": ["No conductivity was calculated, since the Boltzmann equation needs every phonon to be real.", "There are imaginary modes at 6 of the 6 wavevectors that were calculated. The lowest calculated mode is 196i cm⁻¹ at A. It has 93% of its kinetic energy on H. H moves furthest. So the crystal would distort at 0 K, unless zero-point motion prevents it. Heat can make such a structure stable, which harmonic phonons can't show."]}, "run_times": {"this_property": ["Our DFT code, r²SCAN+U+rVV10 single point, 160 runs (spin-polarised): from 20 s (42 atoms, 64 k-points) to 1.8 min (84 atoms, 32 k-points) on 16 vCPUs (AMD EPYC), summing to 2.7 h.", "Our DFT code, PBEsol+U single point, 2 runs (42 atoms, 24 k-points, spin-polarised): 21 to 22 s each on 4 vCPUs (AMD EPYC).", "Our DFT code, PBEsol+U search for the lowest filling of the orbitals (42 atoms, 8 k-points, spin-polarised, light settings): 13 s on 4 vCPUs (AMD EPYC).", "Our DFT code, PBEsol+U relaxation, 2 runs (42 atoms, spin-polarised): 24 s (24 k-points, 9 steps) and 27 s (175 k-points, 2 steps) on 16 vCPUs (AMD EPYC).", "Our DFT code, PBEsol+U single point with band energies, 3 runs (42 atoms, 175 k-points, spin-polarised): from 38 s (bands at 26 k-points) to 52 s (bands at 45 k-points) on 16 vCPUs (AMD EPYC), summing to 2.3 min.", "Our DFT code, PBEsol+U DFPT permittivity and Born charges with their ground state (42 atoms, 54 k-points, further k-points of its own for the field's response, spin-polarised): 56 s on 16 vCPUs (AMD EPYC).", "phonopy, phonon spectrum and thermal properties from given force constants (42 atoms): 9 s on 4 vCPUs (AMD EPYC).", "phonopy, phonon density of states from given force constants (42 atoms): 4 s on 4 vCPUs (AMD EPYC).", "Together these used 44 vCPU-hours."]}}